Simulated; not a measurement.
{"formula": "Li2MoO4", "space_group": "R-3", "property": "relaxed structure and ground state", "method": {"name": "revPBE", "program": "dft", "in_general": "The crystal is relaxed with density functional theory in a plane-wave PAW code, using revPBE, a GGA functional, with spin. DFT starts from a learned potential's guess (PET-MAD or PET-OMat) where that lies near the starting structure, and from the starting structure too where the guess goes far. A few collinear magnetic orders are tried wherever a moment survives, and the relaxation keeps the starting symmetry unless such an order lowers it. All this is at 0 K, for perfectly ordered crystals, without zero-point energy, spin–orbit coupling, a Hubbard U or long-range dispersion forces."}, "structure": {"cell": {"a": 14.743, "c": 9.834}, "sites": [["Li", "18f", 0.0167, 0.2105, 0.4146], ["Li", "18f", 0.0175, 0.2111, 0.085], ["Mo", "18f", 0.0146, 0.2106, 0.75], ["O", "18f", 0.0014, 0.3244, 0.7491], ["O", "18f", 0.0818, 0.2087, 0.6001], ["O", "18f", 0.0819, 0.2094, 0.9005], ["O", "18f", 0.098, 0.2114, 0.2494]], "relaxed_in": "revPBE", "starting_structure": "a measured one from the Crystallography Open Database", "before_relaxation": {"space_group": "R-3", "cell": {"a": 14.318, "c": 9.576}, "sites": [["Li", "18f", 0.0194, 0.2117, 0.4139], ["Li", "18f", 0.0242, 0.2136, 0.0851], ["Mo", "18f", 0.0193, 0.2151, 0.7494], ["O", "18f", 0.0019, 0.3283, 0.7487], ["O", "18f", 0.0875, 0.2138, 0.5965], ["O", "18f", 0.0889, 0.2145, 0.9019], ["O", "18f", 0.0996, 0.2098, 0.2502]]}}, "values": {"volume_Å3_per_atom": 14.69, "density_g_per_cm3": 2.81, "formation_energy_eV_per_atom": -2.119, "band_gap_eV": 4.38, "least_direct_gap_eV": 4.4, "magnetic_order": "none"}, "measured": ["Measured at 150 K: a = 14.318 Å and c = 9.576 Å (Yip et al., Dalton Transactions, 2009; COD 7024042). The relaxed volume is 8.9% larger. In the measured cell, the relaxed fractional coordinates put every atom within 0.10 Å of its measured place."], "notes_on_the_results": {"notes": ["Relaxed Li₂MoO₄: space group R-3, 42 atoms in the primitive cell, 14.69 Å³ per atom, 2.81 g/cm³", "Neighbours: Li1 and Li2 have 4 O at 2.01 to 2.07 Å [LiO₄ tetrahedron, angles 104 to 116°]. Mo has 4 O (2 at 1.78 and 2 at 1.79 Å) [MoO₄ tetrahedron]. O1, O2, O3 and O4 have 1 Mo at 1.78 to 1.79 Å and 2 Li at 2.01 to 2.07 Å. The shortest Li–Li distance is 3.24 Å and Li–Mo 3.29 Å.", "Formation energy: −2.119 eV per atom, from bcc Li (space group Im-3m), bcc Mo (space group Im-3m) and O₂ molecules.", "Magnetism: no moments survive from a start with parallel spins.", "Band gap (revPBE): 4.38 eV, indirect, from Γ to the zone-boundary point k = (0.5, 0, 0.5). The least direct gap is 4.40 eV, at a point near k = (0.27, −0.07, 0.13). Here k is in the reciprocal axes of the conventional cell."]}, "run_times": {"this_calculation": ["The learned potential PET-MAD, first guess at the structure, which DFT may not use (42 atoms): 11 s on 4 vCPUs (AMD EPYC).", "revPBE single point, 2 runs (42 atoms): 8 s (3×3×3 k-mesh, spin-polarised) and 11 s (4×4×4 k-mesh) on 16 vCPUs (Intel Xeon).", "revPBE relaxation (42 atoms, 3×3×3 k-mesh, 6 steps): 18 s on 16 vCPUs (Intel Xeon).", "revPBE single point with band energies, 2 runs (42 atoms, 3×3×3 k-mesh): 26 s (bands at 50 k-points) and 30 s (bands at 47 k-points) on 16 vCPUs.", "Together these used 26 vCPU-minutes."]}}